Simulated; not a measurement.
{"formula": "Cu2TiSe3", "space_group": "C2/m", "property": "phonon spectrum", "method": {"name": "harmonic phonons by finite displacements in r²SCAN", "program": "The DFT code for the forces and phonopy 4.13 for the interpolation, with our own scripts for the force constants and sums", "known_error": "In our tests of r²SCAN on insulators without moments, the highest optical frequency at Γ, without any longitudinal shift, was typically 1.3% from the measured one (91 crystals) and the entropy at 298 K 1.2% (62), with nine in ten within about 6 and 4%, but one soft polar mode was 30% too low."}, "notes": ["The force constants are from frozen waves at 6 distinct wavevectors, on a superlattice that is at least 7 Å across.", "The LO–TO splitting is from Born charges and ε∞ found by perturbation theory with r²SCAN.", "The optical frequencies at Γ are without the shift of the longitudinal modes.", "On a superlattice under 10 Å across the displacements may be off by 5% or more, since it has few of the long waves on which they rest.", "The sums over the modes are given whether or not the crystal survives to each temperature, and leave out anharmonicity and thermal expansion.", "An instability between the calculated wavevectors could be missed, as could a weak one to a uniform strain.", "The Debye temperature is that of a Debye spectrum with the same mean frequency, and can lie far from the usual one, which rests on the sound waves.", "The dispersion's lines are in the reciprocal axes of the conventional cell, and run from Γ up to the wave that doubles the primitive cell. A point with * is interpolated, which is least sure for the lowest branches, and can make a real mode imaginary. At ζ = 0 the longitudinal modes have their shift for that direction. On a superlattice under 10 Å across, a low mode with * can be off by half or more, as one was in our test of HfVGe.", "Wavevectors q are in the reciprocal axes of the conventional cell.", "The remaining notes are on the crystal's structure and ground state.", "r²SCAN puts Cu's and Ag's filled d levels too high, so such a compound's gap is typically 0.6 to 1.1 eV too narrow, and can close."], "structure": {"cell": {"a": 18.724, "b": 3.758, "c": 6.691, "beta": 95.09}, "sites": [["Cu", "4i", 0.0418, 0, 0.1635], ["Cu", "4i", 0.2898, 0, 0.5626], ["Ti", "4i", 0.3532, 0, 0.9427], ["Se", "4i", 0.0901, 0, 0.8431], ["Se", "4i", 0.2448, 0, 0.2107], ["Se", "4i", 0.4172, 0, 0.6409]], "relaxed_in": "r²SCAN", "starting_structure": "a calculated one, made by putting other elements into a structure from the Materials Project or the Crystallography Open Database and relaxing it with the learned potential PET-OMat"}, "values": {"has_imaginary_modes": false, "highest_frequency_cm-1": 329, "optical_frequencies_at_gamma_cm-1": [49, 54, 67, 69, 86, 96, 97, 116, 118, 125, 127, 133, 139, 144, 158, 162, 171, 181, 182, 193, 197, 198, 200, 205, 209, 211, 213, 216, 231, 266, 278, 300, 319], "highest_longitudinal_frequency_at_gamma_cm-1": 328, "frequencies_at_zone_boundary_cm-1": {"q = (1, 0, 0)": [28, 30, 39, 46, 56, 68, 80, 83, 94, 94, 98, 120, 125, 127, 131, 137, 144, 160, 161, 171, 176, 181, 196, 198, 199, 203, 204, 207, 211, 212, 223, 226, 278, 279, 307, 311], "q = (0, 0, 1/2)": [35, 40, 51, 58, 62, 72, 76, 88, 90, 95, 106, 119, 122, 125, 126, 140, 152, 159, 164, 167, 183, 183, 188, 195, 196, 199, 204, 207, 211, 214, 227, 227, 264, 268, 301, 329], "q = (1, 0, 1/2)": [43, 45, 47, 57, 66, 70, 76, 89, 94, 96, 104, 116, 119, 120, 139, 140, 150, 156, 164, 167, 175, 181, 193, 196, 196, 198, 204, 210, 212, 213, 222, 230, 265, 269, 310, 319], "q = (1/2, 1/2, 0)": [61, 62, 78, 82, 85, 86, 106, 111, 111, 123, 131, 133, 135, 136, 151, 151, 155, 156, 167, 167, 174, 175, 184, 193, 201, 203, 204, 205, 214, 226, 229, 229, 258, 268, 297, 299], "q = (1/2, 1/2, 1/2)": [61, 64, 75, 78, 83, 83, 101, 109, 110, 121, 121, 125, 132, 132, 152, 152, 154, 156, 165, 166, 185, 188, 195, 196, 198, 199, 204, 206, 215, 226, 228, 228, 257, 267, 301, 302]}, "dispersion_cm-1": {"(ζ, 0, 0)": {"ζ = 0": [0, 0, 0, 49, 54, 67, 69, 86, 96, 97, 117, 118, 125, 127, 133, 139, 144, 158, 162, 171, 181, 182, 193, 197, 198, 200, 206, 209, 211, 213, 216, 231, 278, 279, 300, 319], "ζ = 1/2*": [17, 19, 40, 45, 55, 55, 79, 84, 95, 97, 109, 119, 125, 127, 132, 138, 144, 159, 162, 171, 179, 181, 196, 197, 199, 199, 207, 207, 211, 213, 219, 229, 278, 279, 302, 316], "ζ = 1": [28, 30, 39, 46, 56, 68, 80, 83, 94, 94, 98, 120, 125, 127, 131, 137, 144, 160, 161, 171, 176, 181, 196, 198, 199, 203, 204, 207, 211, 212, 223, 226, 278, 279, 307, 311]}, "(0, ζ, 0)": {"ζ = 0": [0, 0, 0, 49, 55, 67, 69, 86, 96, 97, 116, 118, 127, 133, 136, 139, 144, 158, 162, 171, 181, 182, 193, 197, 200, 205, 209, 209, 211, 216, 231, 251, 266, 278, 300, 319], "ζ = 1/2*": [61, 62, 79, 82, 84, 87, 106, 110, 111, 123, 130, 134, 135, 136, 151, 152, 155, 156, 166, 168, 174, 175, 184, 193, 202, 203, 204, 205, 214, 227, 228, 230, 258, 268, 297, 299], "ζ = 1": [28, 30, 39, 46, 56, 68, 80, 83, 94, 94, 98, 120, 125, 127, 131, 137, 144, 160, 161, 171, 176, 181, 196, 198, 199, 203, 204, 207, 211, 212, 223, 226, 278, 279, 307, 311]}, "(0, 0, ζ)": {"ζ = 0": [0, 0, 0, 49, 54, 67, 69, 86, 96, 97, 116, 118, 125, 127, 133, 139, 144, 158, 162, 171, 182, 184, 194, 197, 198, 200, 205, 209, 211, 213, 217, 231, 267, 278, 300, 328], "ζ = 1/4*": [24, 26, 44, 50, 56, 63, 80, 85, 93, 96, 109, 121, 121, 128, 134, 135, 150, 158, 164, 168, 176, 189, 191, 196, 198, 201, 203, 205, 211, 213, 223, 229, 265, 273, 300, 328], "ζ = 1/2": [35, 40, 51, 58, 62, 72, 76, 88, 90, 95, 106, 119, 122, 125, 126, 140, 152, 159, 164, 167, 183, 183, 188, 195, 196, 199, 204, 207, 211, 214, 227, 227, 264, 268, 301, 329]}}, "density_of_states": {"bin_width_cm-1": 20, "percent_of_modes": [0, 1, 5, 9, 7, 8, 11, 9, 8, 11, 11, 8, 3, 3, 1, 4, 0]}, "mean_frequency_cm-1": 161, "mean_frequency_by_element_cm-1": {"Cu": 139, "Ti": 218, "Se": 157}, "debye_temperature_of_the_mean_frequency_K": 310, "widest_gap_cm-1": 18, "branch_groups": [{"branches": 34, "range_cm-1": [0, 279], "kinetic_energy_percent": {"Se": 51, "Cu": 35, "Ti": 14}}, {"branches": 2, "range_cm-1": [297, 329], "kinetic_energy_percent": {"Ti": 68, "Se": 26}}], "zero_point_energy_meV_per_atom": 30.0, "vibrational_free_energy_meV_per_atom": {"50 K": 29, "100 K": 25, "200 K": 5, "298 K": -25, "600 K": -163, "1000 K": -405}, "vibrational_entropy_J_per_K_mol_atoms": {"50 K": 3.8, "100 K": 12.0, "200 K": 25.5, "298 K": 34.6, "600 K": 51.5, "1000 K": 64.2}, "isochoric_heat_capacity_J_per_K_mol_atoms": {"50 K": 7.5, "100 K": 16.2, "200 K": 22.0, "298 K": 23.5, "600 K": 24.6, "1000 K": 24.8}, "isochoric_specific_heat_at_298_K_J_per_g_K": 0.343, "mean_on_site_force_constant_N_per_m": {"Cu": 87, "Ti": 150, "Se": 132}, "rms_displacement_along_one_axis_at_298_K_Å": {"Cu": 0.115, "Ti": 0.091, "Se": 0.092}, "rms_displacement_along_one_axis_at_0_K_Å": {"Cu": 0.049, "Ti": 0.045, "Se": 0.041}, "rms_displacement_by_axis_at_298_K_Å": {"Cu": {"a": 0.116, "b": 0.119, "c": 0.111}, "Ti": {"a": 0.088, "b": 0.094, "c": 0.091}, "Se": {"a": 0.093, "b": 0.093, "c": 0.09}}}, "ground_state": {"method": "r²SCAN", "program": "dft", "energy_above_hull_meV_per_atom": 0, "magnetic_order": "none"}, "notes_on_the_results": {"notes": ["The zone's boundary is listed only where a wave doubles the cell. The softest mode there has 53% of its kinetic energy on Se and 38% on Cu, and moves the atoms mostly along b. Cu moves furthest."]}, "run_times": {"this_property": ["r²SCAN single point, 97 runs: from 18 s (12 atoms, 216 k-points) to 2.3 min (24 atoms, 108 k-points) on 16 vCPUs, summing to 82 min.", "r²SCAN DFPT permittivity and Born charges with their ground state (12 atoms, 160 k-points, 270-point k-mesh for the density and further k-points of its own for the field's response): 9 s on one H100 GPU.", "phonopy, phonon spectrum and thermal properties from given force constants (12 atoms): 5 s on 4 vCPUs (AMD EPYC).", "phonopy, phonon density of states from given force constants (12 atoms): 3 s on 4 vCPUs (AMD EPYC).", "phonopy, phonon dispersion from given force constants (12 atoms): 2 s on 4 vCPUs (AMD EPYC).", "Together these used 22 vCPU-hours and 9 s of an H100."]}}